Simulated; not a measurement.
{"formula": "(O2)Zn2F5", "space_group": "Cmmm", "property": "orbital make-up of the electronic states", "method": {"name": "r²SCAN, with Löwdin's projections of the states", "program": "our DFT code", "known_error": "In our tests on 61 crystals, our DFT code and VASP agreed within 0.05 eV on a centre and 1 point on a share nine times in ten, but another choice of orbitals often changes a share by 10 to 60% of itself, and typically moves a centre by 0.1 eV, or by 0.3 for an early metal's d and 0.7 for a metal's p."}, "notes": ["Our DFT code projects the states on free atoms' orbitals, made orthogonal by Löwdin's method, and our own script averages over energy, so counts and shares are approximate.", "A shell's centre is the mean energy of the middle 80% of its filled states, over all its element's atoms, and its marks are the means around their 10% and 90% points. Its count includes its share of the bonds, so a formally empty shell has one too.", "What a shell has below the lowest energy that is counted, as in the 2s bands of N, O and F, is left out, so its count can be short.", "In our tests against measurement (in arXiv:1505.05245 and arXiv:2007.11150), r²SCAN put the d states of Zn and Cd 1.6 to 3.2 eV too high.", "Energies are from the Fermi level, and states are counted down to −12 eV, or −17 for Zn 3d. A shell may have gaps between its marks, so its centre is a mean and needn't be a level. Weight in a distant band can pull a mark far out, and the centre too.", "Densities of states are of both spins, and are converged to about 5%, except beside narrow peaks and in dips. Those at the Fermi level are averaged over about 0.1 eV, so beside a steep edge they take in its tail.", "The rest of the states lies in shells that aren't named, such as most elements' outer s, or in no orbital, as between the atoms. Most metals' empty p shells aren't projected on, so their neighbours' counts and shares take in part of that weight.", "The remaining notes are on the crystal's structure and ground state.", "r²SCAN can give a metal moments that are too large, or that the real one lacks, and can choose the wrong order."], "caution": "The crystal's structure or ground state is in some doubt; see the notes after the results.", "structure": {"cell": {"a": 4.084, "b": 12.678, "c": 3.976}, "sites": [["Zn", "4i", 0, 0.1548, 0], ["O", "4j", 0, 0.4546, 0.5], ["F", "2a", 0, 0, 0], ["F", "4i", 0, 0.3149, 0], ["F", "4j", 0, 0.1457, 0.5]], "relaxed_in": "r²SCAN", "starting_structure": "a calculated one from the Alexandria database"}, "values": {"filled_shells": {"Zn 3d": {"electrons_per_atom": 9.9, "centre_eV": -3.46, "lower_mark_eV": -5.1, "upper_mark_eV": -1.3}, "O 2p": {"electrons_per_atom": 3.5, "centre_eV": -6.93, "lower_mark_eV": -9.1, "upper_mark_eV": -1.0}, "F 2p": {"electrons_per_atom": 5.7, "centre_eV": -2.58, "lower_mark_eV": -5.1, "upper_mark_eV": -1.1}}, "states_at_the_fermi_level_per_eV_per_atom": 0.39, "mean_states_per_eV_per_atom_in_ranges_from_the_fermi_level": {"−1.5 to 0 eV": 0.72, "−0.3 to 0 eV": 0.3, "0 to 0.3 eV": 0.37, "0 to 1.5 eV": 0.12}, "shares_at_the_fermi_level_percent": {"O 2p": 54, "F 2p": 33, "Zn 3d": 13, "the rest": 1}, "states_at_the_fermi_level_per_eV_per_atom_of_its_element": {"Zn 3d": 0.22, "O 2p": 0.94, "F 2p": 0.23}}, "ground_state": {"method": "r²SCAN", "program": "our DFT code", "energy_above_hull_meV_per_atom": 41, "magnetic_order": "ferromagnetic"}, "notes_on_the_results": {"notes": ["Within 1.5 eV of the Fermi level the density of states, per eV and atom and averaged over about 0.1 eV, is highest (1.83) at the lower end of that range. Unaveraged, it is under 0.002, as in a gap or a very light band, from about +0.28 to +1.33 eV.", "The remaining notes are on the crystal's structure and ground state.", "The crystal's O₂ or O₃ groups have unpaired electrons, which r²SCAN spreads into a band. The superoxides of K, Rb and Cs are really insulators (Kováčik et al., 2012, arXiv:1206.1423), and this crystal may well be one too."]}, "run_times": {"this_property": ["Our DFT code, r²SCAN single point with density of states (9 atoms, 9×9×9 k-mesh, 17×17×17 k-mesh for the density of states, spin-polarised): 39 s on 16 vCPUs (AMD EPYC)."]}}